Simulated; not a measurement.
{"formula": "InGaS3", "space_group": "Cmc2_1", "property": "orbital make-up of the electronic states", "method": {"name": "r²SCAN+rVV10, with Löwdin's projections of the states", "program": "our DFT code", "known_error": "In our tests on 61 crystals, our DFT code and VASP agreed within 0.05 eV on a centre and 1 point on a share nine times in ten, but another choice of orbitals often changes a share by 10 to 60% of itself, and typically moves a centre by 0.1 eV, or by 0.3 for an early metal's d and 0.7 for a metal's p."}, "notes": ["Our DFT code projects the states on free atoms' orbitals, made orthogonal by Löwdin's method, and our own script averages over energy, so counts and shares are approximate.", "A shell's centre is the mean energy of the middle 80% of its filled states, over all its element's atoms, and its marks are the means around their 10% and 90% points. Its count includes its share of the bonds, so a formally empty shell has one too.", "Energies are from the valence-band top, and states are counted down to −17 eV. A shell may have gaps between its marks, so its centre is a mean and needn't be a level. Weight in a distant band can pull a mark far out, and the centre too.", "The shares of the highest filled and the lowest empty state are means over any states that are degenerate with them. Those within 0.3 eV can differ, since a flatter band nearby can outweigh that state.", "The rest of the states lies in shells that aren't named, such as most elements' outer s, or in no orbital, as between the atoms.", "These states are calculated without spin–orbit coupling, which would split In 5p.", "The remaining notes are on the crystal's structure and ground state.", "The gap in r²SCAN+rVV10 is typically 20 to 30% too narrow, by our tests."], "values": {"filled_shells": {"In 5s": {"electrons_per_atom": 0.9, "centre_eV": -5.8, "lower_mark_eV": -12.5, "upper_mark_eV": -2.9}, "In 5p": {"electrons_per_atom": 1.5, "centre_eV": null, "lower_mark_eV": null, "upper_mark_eV": -1.4}, "Ga 4s": {"electrons_per_atom": 1.0, "centre_eV": -7.07, "lower_mark_eV": -13.1, "upper_mark_eV": -4.0}, "Ga 4p": {"electrons_per_atom": 1.7, "centre_eV": null, "lower_mark_eV": null, "upper_mark_eV": -1.5}, "S 3p": {"electrons_per_atom": 4.6, "centre_eV": -2.09, "lower_mark_eV": -5.2, "upper_mark_eV": -0.4}}, "shares_within_0.3_eV_of_the_valence_band_top_percent": {"S 3p": 96, "In 5p": 1, "the rest": 3}, "shares_within_0.3_eV_of_the_conduction_band_bottom_percent": {"In 5s": 45, "S 3p": 27, "Ga 4s": 6, "Ga 4p": 3, "In 5p": 1, "the rest": 18}, "shares_of_the_highest_filled_state_percent": {"S 3p": 97, "the rest": 2}, "shares_of_the_lowest_empty_state_percent": {"In 5s": 46, "S 3p": 20, "Ga 4s": 10, "Ga 4p": 3, "the rest": 21}}, "structure": {"cell": {"a": 3.763, "b": 19.235, "c": 6.158}, "sites": [["In", "4a", 0, 0.1667, 0], ["Ga", "4a", 0, 0.3855, 0.0555], ["S", "4a", 0, 0.0646, 0.7064], ["S", "4a", 0, 0.2797, 0.2403], ["S", "4a", 0, 0.3969, 0.6948]], "relaxed_in": "r²SCAN+rVV10", "starting_structure": "a calculated one from the Materials Project"}, "ground_state": {"method": "r²SCAN+rVV10", "program": "our DFT code", "energy_above_hull_meV_per_atom": 0, "magnetic_order": "none"}, "notes_on_the_results": {"notes": ["Part of In 5p lies far down, among the s bands, which pull its lower mark down to −12.8 eV, and can pull its centre too, which comes out at −5.78 eV, so neither is given as a value.", "Part of Ga 4p lies far down, among the s bands, which pull its lower mark down to −12.6 eV, and can pull its centre too, which comes out at −5.70 eV, so neither is given as a value."]}, "run_times": {"this_property": ["Our DFT code, r²SCAN+rVV10 single point with density of states (10 atoms, 196 k-points, 2,025-point k-mesh for the density of states): 29 s on 16 vCPUs (AMD EPYC)."]}}